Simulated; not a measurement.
{"formula": "LiLaNiSn", "space_group": "F-43m", "property": "band gap", "method": {"name": "HSE06, without phonons or spin–orbit coupling, but for the values that name the coupling", "program": "dft", "known_error": "In our tests on eight compounds of Cr, Fe, Co or Ni without moments, HSE06's gap was always wider than the measured one, by 0.5 to 2.3 eV, about as much as it lay above plain r²SCAN's."}, "notes": ["HSE06's band edges were sought on its k-mesh, at points where the ground state's bands lie at or near their edges, and where its own levels pointed to a narrower gap. So a place that symmetry doesn't fix is usually taken from those bands, and is only rough.", "The change that spin–orbit coupling makes to the gap is from HSE06 made self-consistent with it.", "Coordinates of k are in the reciprocal axes of the conventional cell."], "structure": {"cell": {"a": 6.779}, "sites": [["Li", "4a", 0, 0, 0], ["La", "4c", 0.25, 0.25, 0.25], ["Ni", "4b", 0.5, 0.5, 0.5], ["Sn", "4d", 0.75, 0.75, 0.75]], "relaxed_in": "r²SCAN", "starting_structure": "a calculated one from the Open Quantum Materials Database"}, "values": {"band_gap_eV": 0.56, "gap_type": "indirect", "valence_top_at": "near k = (0.22, 0.22, 0)", "conduction_bottom_at": "near k = (0.55, 0, 0)", "least_direct_gap_eV": 0.98, "least_direct_gap_at": "near k = (0.22, 0.22, 0)", "band_gap_with_spin_orbit_eV": 0.55, "least_direct_gap_with_spin_orbit_eV": 0.95}, "ground_state": {"method": "r²SCAN", "program": "dft", "energy_above_hull_meV_per_atom": 74, "band_gap_eV": 0.53, "band_gap_with_spin_orbit_eV": 0.52, "magnetic_order": "none"}, "run_times": {"this_property": ["HSE06 single point with band energies, 2 runs (4 atoms): 9 s (4×4×4 k-mesh, bands at 2 k-points) and 20 s (6×6×6 k-mesh, bands at 5 k-points) on 16 vCPUs (Intel Xeon).", "HSE06+SOC single point with band energies (4 atoms, 4×4×4 k-mesh, bands at 2 k-points): 33 s on 16 vCPUs (Intel Xeon).", "Together these used 17 vCPU-minutes."]}}